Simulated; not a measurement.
{"film": "amorphous ZrO₂", "gas": "Ne", "method": "Plane-wave PAW DFT in VASP 6.6.1, at Γ, in fixed periodic cells with one neutral molecule or atom of the gas. The learned potential PET-MAD-S 1.6, with D3, proposed the sites and paths, and chose the optimiser's steps. Any structure here was then relaxed on r²SCAN+rVV10's own forces, with a cutoff of 400 eV and VASP's standard PAW datasets for most non-metals. Those settings also gave the vibrations, and leave multiple bonds such as N₂'s about 1% too long. Energies are single points at those structures, with more accurate datasets and a cutoff of 600 eV, in r²SCAN+rVV10, rev-vdW-DF2, PBE0-D3(BJ) and r²SCAN. The last lacks long-range dispersion, and any of them may prefer another site or path than the first's. Spin is assumed to be absent. Energies have no zero-point or thermal term, unless they say so.", "cells": "The film is modelled by 6 periodic cells, with no surface, which were chosen from 12 for a low energy and a wide gap. First the learned potential PET-MAD-S 1.6 quenched them from the melt at a median of about 70 K/ps, with springs to keep hot anions from pairing. r²SCAN, in an earlier build of our DFT code, then aged each by keeping whichever of over 100 local disturbances lowered it, and r²SCAN+rVV10 relaxed it to zero stress. This case tried 5 of them, with their atoms relaxed again in VASP.", "check_against_measurements": "This case has no verdict of its own. r²SCAN+rVV10's medians, with zero-point energy, were compared with measurements by marks that were set beforehand. Plain, melt-quenched amorphous SiO₂ passes, against silica glass. For He, Ne, H₂, O₂, Ar and N₂ the barriers to diffusion are off by 0.11 eV (14%) on average, and the permeabilities, at 200 to 1,000 °C, by a factor of 5. With Kr too, the permeabilities' activation energies are off by 0.16 eV (19%). Ar's barriers are too high, and O₂'s and N₂'s too low. SiO₂ of ordinary density that was built by bond switching is too open: its permeabilities are about 30 times too high, and their activation energies just miss their mark of 25%. A looser set of four barriers to diffusion, whose real films may differ from these cells, is off by 44%, and misses its mark of 35%. He's in amorphous ZrSiO₄ is within 1%, and water's is too low by under 10% in SiO₂ and by about a quarter in porous SiCOH, but H₂'s in hydrogenated carbon is six times too high. Against membranes that probably have pores or defects, with no mark, the activation energies of He and H₂ in SiC:H are six to eight times too high, and in the most methylated SiCOH, He's is about 20% too high and CO₂'s a third of the measured one. So a deposited film may pass a gas far more easily than these cells do.", "known_errors": "These are of the barrier to permeation in r²SCAN+rVV10, with percentages of the values' mean size. A case's cells scatter by 0.42 eV (37%) on average, as a standard deviation, so a median of five is itself rough. In cells of 22 films, nearly all of light elements, eight k-points or single points in a second code (our DFT code) each moved it by under 0.01 eV (under 1%) on average. Relaxing at the final settings moved it by 0.02 eV (1%), mostly through one cell that fell by a fifth. In the learned potential, eight copies of the cell with one molecule lowered it by 0.04 eV (3%) on average, and by up to 0.12 eV, in the 20 that converged. A harder search from another seed gave the same value, to 0.03 eV, in 24 of 28 cells, a lower one in two, a higher one in one, and no path in one. ", "film_alone": {"atoms_in_a_cell": {"O": 72, "Zr": 36}, "density_g_per_cm3": 5.53, "median_gap_at_Γ_eV": {"r²SCAN+rVV10": 4.04, "rev-vdW-DF2": 3.6, "PBE0-D3(BJ)": 5.9, "r²SCAN": 4.06}}, "definitions": "A cell's path is the lowest that was found on which the gas can go on without end, in any one direction, through the periodic film. A window is a narrow place between two voids, and a top is a maximum of the energy along a path. The barrier to permeation is the highest top's energy minus the free gas's, and is negative where the whole path lies below that. The barrier to diffusion is that top's energy minus the cell's lowest site's, for a gas that has come to equilibrium among the sites. The gas has to stay whole, with no new covalent bond, though it may bind to a metal's ion, and H₂O, NH₃, HF and H₂ to any cation. Nothing here includes pinholes, cracks, grain boundaries, pores wider than a cell or transport after a reaction, any of which can carry far more in a real film. The potential searched the windows, dropping any hop in which the gas reacts, and it alone shows that a path joins up. DFT converged those of its tops that could be the highest, and their rivals, and then relaxed to both sides of the highest. A ring is a loop of the film's bonds at that top. The gas is followed in straight lines from the top to the minima on both sides, and may cross the smallest ring well before or after the top, which counts only if that ring is still whole. A larger ring is also named if one was found around the gas at the top. A top's lowest vibration is taken for the one along the path, and is left out. The gas's vibrations are harmonic, with the film held. One whose force constant is negative or under 0.05 eV/Å² is listed as soft, and is raised to that wherever it's used. The film's strain energy is that of its atoms as they stand, with the gas taken away, minus the relaxed film's. Two of the film's atoms count as bonded up to 0.33 Å beyond their covalent radii's sum, but not a metal to a metal, Si or Ge, nor two cations that only share an edge. A bond is listed as broken or made only if their distance also changes by more than 0.5 Å.", "cells_with_a_value": 5, "median_barrier_to_permeation_eV": {"r²SCAN+rVV10": 2.98, "rev-vdW-DF2": 3.17, "PBE0-D3(BJ)": 3.08, "r²SCAN": 3.13}, "methods_with_dispersion_agree_on_that": {"on_the_sign": true, "spread_eV": 0.19, "as_a_percent_of_r²SCAN+rVV10's": 6}, "median_barrier_to_diffusion_eV": {"r²SCAN+rVV10": 2.48, "rev-vdW-DF2": 2.43, "PBE0-D3(BJ)": 2.54, "r²SCAN": 2.48}, "r²SCAN+rVV10's_medians_with_the_gas's_zero-point_energy_eV": {"permeation": 3.03, "diffusion": 2.49}, "rough_permeability": {"about": "By transition-state theory at each cell's highest top alone: (kT/h) × (q_top/q_gas) × exp(−E/kT) × L²/(3V) ÷ RT. E is the barrier to permeation with no zero-point energy, L the path's repeat and V the cell's volume. q_top is the partition function of the gas's vibrations there, less the lowest, and q_gas the free ideal gas's in a unit volume, both from the bottoms of their wells. Every method takes r²SCAN+rVV10's vibrations. For a dilute gas, the flux through a film is this times the difference in pressure, divided by the thickness. It leaves out other paths and tops, tunnelling, the film's own motion and any change in the film on heating. It's therefore uncertain by a power of ten at best, and by many where the barrier is high, the film is cold or the cells differ.", "median_log10_of_mol_per_m_s_Pa": {"25 °C": {"r²SCAN+rVV10": -64.7, "rev-vdW-DF2": -67.9, "PBE0-D3(BJ)": -66.5, "r²SCAN": -67.3}, "200 °C": {"r²SCAN+rVV10": -45.9, "rev-vdW-DF2": -47.9, "PBE0-D3(BJ)": -47.0, "r²SCAN": -47.5}, "400 °C": {"r²SCAN+rVV10": -36.4, "rev-vdW-DF2": -37.8, "PBE0-D3(BJ)": -37.2, "r²SCAN": -37.5}}, "r²SCAN+rVV10's_in_each_cell": {"25 °C": [-64.7, -67.1, -61.8, -67.0, -57.6], "200 °C": [-45.9, -47.4, -44.2, -47.3, -41.5], "400 °C": [-36.4, -37.4, -35.2, -37.4, -33.4]}}, "by_cell": {"cell 1": {"search": "The potential tried 74 windows and relaxed 37 hops among 38 sites, in 24,775 force calls. The path repeats after 15.8 Å. DFT was run at 7 of its 15 tops, and at 1 of rival paths.", "highest_top": {"energy_above_the_free_gas_eV": {"r²SCAN+rVV10": 2.98, "rev-vdW-DF2": 3.17, "PBE0-D3(BJ)": 3.08, "r²SCAN": 3.13}, "r²SCAN+rVV10": {"it_is": "a converged saddle", "zero-point_energy_above_the_free_gas's_eV": 0.05, "gas's_wavenumbers_per_cm": [260, 500], "nearest_contacts_Å": "Ne···O 2.11, Ne···O 2.11, Ne···O 2.33, Ne···O 2.45, Ne···Zr 2.56, Ne···Zr 2.72", "gas's_Bader_charge": -0.06, "from_its_centre_to_the_untouched_film's_nearest_atom_Å": 1.53, "film's_largest_move_Å": "O 0.60", "film's_strain_energy_eV": 1.38, "film's_bonds_changed": "none", "film's_atoms_within_4_Å_of_that_centre": "O 1.81 -1.08 0.07; O -2.01 0.59 0.25; O 0.91 2.13 0.21; O -1.01 -1.80 -1.33; Zr 2.31 0.87 -0.68; Zr -1.11 2.48 0.15; Zr 0.39 -2.73 0.02; Zr -2.18 -0.07 -1.74; O -1.31 1.84 -1.83; O 0.14 -2.01 2.15; O 1.67 -0.15 -2.57; Zr -2.92 0.41 1.99; Zr 2.67 -1.53 1.78; O 1.43 -2.76 -1.81; O -1.34 0.48 3.40; O 2.01 -0.17 3.15; O 3.64 0.30 0.82; Zr 0.33 -1.87 -3.28; O -3.59 -1.24 -0.20; O -1.64 -3.42 0.63; O -2.46 2.50 1.65; O -1.24 -0.39 -3.68"}}, "barrier_to_diffusion_eV": {"r²SCAN+rVV10": 2.41, "rev-vdW-DF2": 2.4, "PBE0-D3(BJ)": 2.28, "r²SCAN": 2.39}, "the_step_across_that_top_in_r²SCAN+rVV10": {"gas's_move_Å": 5.8, "film's_largest_move_Å": 0.3, "smallest_ring_found_that_the_gas_passes_through": "Zr₄O₄", "top_above_the_minima_on_its_two_sides,_at_the_relaxations'_settings_eV": [2.42, 2.23]}}, "cell 2": {"search": "The potential tried 74 windows and relaxed 61 hops among 37 sites, in 35,837 force calls. The path repeats after 18.8 Å. DFT was run at 3 of its 7 tops, and at 9 of rival paths.", "highest_top": {"energy_above_the_free_gas_eV": {"r²SCAN+rVV10": 3.12, "rev-vdW-DF2": 3.31, "PBE0-D3(BJ)": 3.19, "r²SCAN": 3.27}, "r²SCAN+rVV10": {"it_is": "a converged saddle", "zero-point_energy_above_the_free_gas's_eV": 0.05, "gas's_wavenumbers_per_cm": [340, 440], "nearest_contacts_Å": "Ne···O 2.12, Ne···O 2.19, Ne···O 2.19, Ne···Zr 2.48, Ne···O 2.52, Ne···Zr 2.56", "gas's_Bader_charge": -0.06, "from_its_centre_to_the_untouched_film's_nearest_atom_Å": 1.61, "film's_largest_move_Å": "O 0.81", "film's_strain_energy_eV": 1.57, "film's_bonds_changed": {"broken": {"Zr–O": 1}, "made": {"Zr–O": 1}}, "film's_atoms_within_4_Å_of_that_centre": "O -1.61 -1.36 0.16; O 0.53 1.51 1.49; O 1.10 0.49 -1.83; Zr 1.67 1.78 -0.40; O 1.13 -1.02 2.01; Zr 0.21 -2.50 0.48; O -0.25 -2.29 -1.67; O -0.19 2.57 -1.43; O 2.16 -1.99 -0.33; Zr -2.95 -0.18 1.11; Zr 1.50 -1.50 -2.41; Zr 0.18 0.33 3.21; O -2.38 1.85 1.17; O -1.68 -0.44 2.81; O 3.34 0.58 0.20; Zr -0.42 1.41 -3.09; Zr -2.31 -2.10 -1.59; Zr -0.70 3.05 1.64; O -1.09 -3.03 1.92; O -2.44 0.89 -2.79; Zr 2.92 -1.94 1.68; O 0.06 -0.52 -3.87; O 1.06 3.76 0.33; O -3.79 -0.87 -0.81"}}, "barrier_to_diffusion_eV": {"r²SCAN+rVV10": 2.84, "rev-vdW-DF2": 2.87, "PBE0-D3(BJ)": 2.73, "r²SCAN": 2.82}, "the_step_across_that_top_in_r²SCAN+rVV10": {"gas's_move_Å": 3.8, "film's_largest_move_Å": 1.2, "smallest_ring_found_that_the_gas_passes_through": "Zr₅O₅", "top_above_the_minima_on_its_two_sides,_at_the_relaxations'_settings_eV": [2.2, 0.53]}}, "cell 3": {"search": "The potential tried 71 windows and relaxed 30 hops among 34 sites, in 15,141 force calls. The path repeats after 10.9 Å. DFT was run at 1 of its 7 tops, and at 0 of rival paths.", "highest_top": {"energy_above_the_free_gas_eV": {"r²SCAN+rVV10": 2.79, "rev-vdW-DF2": 2.95, "PBE0-D3(BJ)": 3.03, "r²SCAN": 2.95}, "r²SCAN+rVV10": {"it_is": "a converged saddle", "zero-point_energy_above_the_free_gas's_eV": 0.04, "gas's_wavenumbers_per_cm": [310, 390], "nearest_contacts_Å": "Ne···O 2.28, Ne···O 2.36, Ne···O 2.38, Ne···O 2.39, Ne···Zr 2.43, Ne···Zr 2.43", "gas's_Bader_charge": -0.06, "from_its_centre_to_the_untouched_film's_nearest_atom_Å": 0.75, "film's_largest_move_Å": "O 2.21", "film's_strain_energy_eV": 1.66, "film's_bonds_changed": {"broken": {"Zr–O": 2}, "made": {"Zr–O": 1}}, "film's_atoms_within_4_Å_of_that_centre": "O -1.17 -0.60 -1.86; O 0.67 -0.60 2.19; O 1.35 -1.96 -0.19; O 2.03 1.07 0.68; Zr -1.32 1.38 -1.50; Zr 0.24 1.32 2.03; O -0.94 2.18 0.59; Zr -0.59 -2.35 -0.68; O 0.63 2.17 -1.62; O -3.03 0.73 -0.26; O -2.46 -2.16 0.17; O 2.73 -0.40 -1.98; Zr 1.32 -2.44 1.99; Zr 3.52 -0.37 0.08; Zr 2.29 2.70 -0.50; O -0.39 -3.40 1.21; O 0.12 -2.45 -2.71; O -0.99 1.03 3.56; Zr 2.19 -2.44 -2.10; O 3.16 -1.41 1.87; Zr -3.84 -0.82 0.70"}}, "barrier_to_diffusion_eV": {"r²SCAN+rVV10": 2.48, "rev-vdW-DF2": 2.43, "PBE0-D3(BJ)": 2.54, "r²SCAN": 2.48}, "the_step_across_that_top_in_r²SCAN+rVV10": {"gas's_move_Å": 5.0, "film's_largest_move_Å": 3.1, "smallest_ring_found_that_the_gas_passes_through": "Zr₄O₄", "top_above_the_minima_on_its_two_sides,_at_the_relaxations'_settings_eV": [2.5, 1.33]}}, "cell 4": {"search": "The potential tried 74 windows and relaxed 84 hops among 40 sites, in 46,769 force calls. The path repeats after 15.4 Å. DFT was run at 4 of its 7 tops, and at 7 of rival paths. It found a dip beside the highest, and so searched on beyond that.", "highest_top": {"energy_above_the_free_gas_eV": {"r²SCAN+rVV10": 3.12, "rev-vdW-DF2": 3.3, "PBE0-D3(BJ)": 3.33, "r²SCAN": 3.28}, "r²SCAN+rVV10": {"it_is": "a converged saddle", "zero-point_energy_above_the_free_gas's_eV": 0.04, "gas's_wavenumbers_per_cm": [290, 430], "nearest_contacts_Å": "Ne···O 2.19, Ne···O 2.29, Ne···Zr 2.31, Ne···O 2.34, Ne···O 2.38, Ne···O 2.45", "gas's_Bader_charge": -0.07, "from_its_centre_to_the_untouched_film's_nearest_atom_Å": 1.49, "film's_largest_move_Å": "O 0.96", "film's_strain_energy_eV": 1.47, "film's_bonds_changed": {"broken": {"Zr–O": 1}}, "film's_atoms_within_4_Å_of_that_centre": "O -1.68 1.12 -0.84; O -0.87 1.02 1.86; Zr 0.73 -2.15 -0.41; O 1.94 -0.68 -1.11; O -0.82 -1.98 1.03; O 1.46 1.97 0.10; Zr 0.07 2.00 -1.49; O 1.65 -1.30 1.40; O -0.83 -1.71 -1.85; Zr -0.01 -0.66 2.71; Zr 2.78 0.33 0.48; Zr -2.63 1.71 0.85; O 1.60 1.19 2.62; Zr -2.65 -0.26 -1.98; O -0.81 3.23 0.14; Zr 0.44 2.84 1.82; O 1.07 1.36 -3.10; O -1.63 0.77 -3.51; Zr -2.12 -3.35 0.21; O -3.26 -2.02 -1.04; O 3.37 1.52 -1.46; O -3.97 0.22 -0.19"}}, "barrier_to_diffusion_eV": {"r²SCAN+rVV10": 2.9, "rev-vdW-DF2": 2.9, "PBE0-D3(BJ)": 2.94, "r²SCAN": 2.9}, "the_step_across_that_top_in_r²SCAN+rVV10": {"gas's_move_Å": 1.0, "film's_largest_move_Å": 1.1, "top_above_the_minima_on_its_two_sides,_at_the_relaxations'_settings_eV": [0.08, 0.3]}}, "cell 5": {"search": "The potential tried 74 windows and relaxed 34 hops among 29 sites, in 22,709 force calls. The path repeats after 11.2 Å. DFT was run at 2 of its 3 tops, and at 6 of rival paths.", "highest_top": {"energy_above_the_free_gas_eV": {"r²SCAN+rVV10": 2.54, "rev-vdW-DF2": 2.75, "PBE0-D3(BJ)": 2.75, "r²SCAN": 2.71}, "r²SCAN+rVV10": {"it_is": "a converged saddle", "zero-point_energy_above_the_free_gas's_eV": 0.05, "gas's_wavenumbers_per_cm": [250, 510], "nearest_contacts_Å": "Ne···O 2.07, Ne···O 2.18, Ne···Zr 2.36, Ne···O 2.40, Ne···Zr 2.51, Ne···O 2.64", "gas's_Bader_charge": -0.05, "from_its_centre_to_the_untouched_film's_nearest_atom_Å": 1.56, "film's_largest_move_Å": "O 0.63", "film's_strain_energy_eV": 1.17, "film's_bonds_changed": "none", "film's_atoms_within_4_Å_of_that_centre": "O 0.40 -1.25 -1.60; O -0.15 1.50 1.58; Zr -0.76 2.20 -0.38; O 0.52 -2.02 1.18; Zr -0.06 -0.47 2.46; O -2.16 0.85 -1.26; O 1.40 2.35 -0.49; O -1.91 -1.94 -0.77; Zr -1.32 -0.59 -2.51; O -0.01 1.53 -2.46; O -1.91 -1.09 1.95; Zr 0.00 -3.12 -0.73; Zr 1.77 2.20 1.67; O 1.85 0.41 2.72; O 2.39 -2.53 -0.88; Zr 1.83 -1.62 -2.88; O -2.59 1.79 2.27; Zr 2.12 2.10 -2.49; O 2.67 0.17 -2.95; Zr -2.96 -2.55 0.79; Zr 2.34 -2.97 1.27"}}, "barrier_to_diffusion_eV": {"r²SCAN+rVV10": 2.32, "rev-vdW-DF2": 2.33, "PBE0-D3(BJ)": 2.36, "r²SCAN": 2.33}, "the_step_across_that_top_in_r²SCAN+rVV10": {"gas's_move_Å": 5.1, "film's_largest_move_Å": 0.3, "smallest_ring_found_that_the_gas_passes_through": "Zr₄O₄", "top_above_the_minima_on_its_two_sides,_at_the_relaxations'_settings_eV": [2.28, 1.37]}}}, "run_times": ["r²SCAN+rVV10 relaxation and vibrations of the free gas, in VASP (1 atoms): 50 s on 16 vCPUs (AMD EPYC).", "single points in r²SCAN+rVV10, then rev-vdW-DF2, then r²SCAN, then PBE0-D3(BJ), in VASP, 16 runs (1 to 109 atoms): 209 to 5,860 s each on 16 vCPUs (AMD EPYC, Intel Xeon).", "r²SCAN+rVV10 relaxation of the film alone, in VASP, 10 runs (108 atoms): 256 to 1,742 s each on 16 vCPUs (AMD EPYC, Intel Xeon).", "the search for sites and paths with the learned potential PET-MAD-S 1.6, 5 runs (109 atoms): 1,766 to 6,416 s each on 16 vCPUs (AMD EPYC, Intel Xeon).", "r²SCAN+rVV10 relaxation of the gas at a site, in VASP, 14 runs (109 atoms): 206 to 511 s each on 16 vCPUs (AMD EPYC, Intel Xeon).", "r²SCAN+rVV10 search for the saddle at a top, in VASP, 41 runs (109 atoms): 432 to 4,013 s each on 16 vCPUs (AMD EPYC, Intel Xeon).", "r²SCAN+rVV10 relaxations from both sides of the highest top, in VASP, 5 runs (109 atoms): 1,771 to 3,700 s each on 16 vCPUs (AMD EPYC, Intel Xeon).", "single points in r²SCAN+rVV10, in VASP, 10 runs (108 atoms): 359 to 578 s each on 16 vCPUs (AMD EPYC, Intel Xeon).", "r²SCAN+rVV10 vibrations of the gas in the held film, in VASP, 10 runs (109 atoms): 485 to 870 s each on 16 vCPUs (AMD EPYC, Intel Xeon)."]}